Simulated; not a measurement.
{"formula": "Ba2YTaO6", "space_group": "Fm-3m", "property": "point defect", "of": {"defect": "Zr on Y's site"}, "method": {"name": "HSE06 supercell at one k-point, with the atoms held where r²SCAN left them after a search in PBEsol, and corrected for its size", "program": "VASP 6.6.1, with our DFT code for the band gap and the permittivities, and pydefect 0.10.1 for the correction"}, "notes": ["Charges from +1 to −1 were calculated, in a supercell of 60 atoms whose images lie 10.4 Å apart. There, at one mean-value k-point, away from Γ, VASP relaxed ten defect structures with PBEsol, and then, with r²SCAN, the best at each charge that the defect held. A relaxation stops, often at its first step in the second functional, once it is predicted to gain under 4 meV more in the first or 8 meV in the second, and that gain is counted. One that runs out of steps may have up to 50 meV left. The size correction (after Kumagai and Oba) uses a static permittivity of 44.", "Only the nearest neighbours are listed, so longer bonds may be left out.", "A shallow level's depth isn't the hybrid's own, since the model takes its mass and permittivity from the study in r²SCAN. In such a compound of Ta, HSE06's gap may be too wide as well as too narrow, and the levels' depths err with it.", "The remaining notes are on the crystal's structure and ground state.", "In a wide-gap oxide of Ti, V, Nb, Ta, Mo or W, the gap in r²SCAN is typically 0 to 15% below the measured edge of absorption, by our tests."], "caution": "Some of these results are doubtful; see the notes after them.", "values": {"host_band_gap_eV": 4.96, "stable_charges": [1, 0], "transition_levels": [{"charges": "+1/0", "above_valence_band_eV": 4.96, "below_conduction_band_eV": 0.0, "kind": "shallow donor"}]}, "structure": {"cell": {"a": 8.458}, "sites": [["Ba", "8c", 0.25, 0.25, 0.25], ["Y", "4a", 0, 0, 0], ["Ta", "4b", 0.5, 0.5, 0.5], ["O", "24e", 0.2643, 0, 0]], "relaxed_in": "r²SCAN", "starting_structure": "a calculated one from the Materials Project"}, "ground_state": {"method": "r²SCAN", "program": "our DFT code", "energy_above_hull_meV_per_atom": 0, "magnetic_order": "none"}, "notes_on_the_results": {"notes": ["The perfect crystal gains by a distortion that a defect or a carrier set off in another calculation, so it is probably unstable at 0 K, and these numbers are for the undistorted form.", "VASP then ran HSE06 on three of the defect's structures and on the perfect cell, with the atoms held. Those are the states that were stable in r²SCAN or might become so, with any other spin that lay lowest in PBEsol but that neither of the two could hold, and the hybrid hasn't tested any other charge. The valence-band top is the perfect cell's highest level, moved by r²SCAN's step from its k-point to the true top, and the gap of 5.0 eV is HSE06's by our DFT code. These values leave out spin–orbit coupling, which narrows the ground state's gap by 0.07 eV.", "As the Fermi level rises through the gap, the defect's charge goes from +1 to 0. (+1/0) is shallow: no deeper state of its electron was found, and a hydrogen-like model with a calculated band mass of 0.87 free-electron masses binds it by under 0.01 eV. No negative state was found to be stable in the gap (though the crossing (+1/−1) lies only 0.06 eV inside the conduction band).", "Counting from the valence-band top, the study from r²SCAN's energies, in the same gap, has (+1/0) shallow, under 0.01 eV from the conduction-band bottom by a hydrogen-like model.", "At a charge of +1, it has 6 O at 2.13 Å, where Y had 6 O at 2.24 Å.", "Where Zr has a partly filled d or f shell, its levels are less sure, since its structures and spins come from semilocal functionals, and a hybrid too can misplace such a shell. At a charge of −1 the extra electrons spread widely from each of the search's usual starting structures that settled in PBEsol, whose conduction band lies too low. So three distorted starting structures were relaxed again at a k-point where that band lies 0.12 eV higher. None gave a settled structure with those electrons localised in the gap. A DX centre isn't ruled out.", "Another form of this crystal is 1 meV per atom lower, so this one may be unstable to a distortion that this supercell can't hold."], "on_the_method": {"known_error": "Twenty donors' levels were 0.13 eV from measured ones on average, but the eight deeper than 0.1 eV were 0.3 off and the worst 1.2."}}, "run_times": {"this_property": ["Our DFT code, HSE06 single point (10 atoms, 4×4×4 k-mesh): 15 s on 16 vCPUs (AMD EPYC).", "Our DFT code, r²SCAN single point with band energies (10 atoms, 5×5×5 k-mesh, bands at 4 k-points): 6 s on 4 vCPUs (AMD EPYC).", "Our DFT code, r²SCAN DFPT Γ-point phonons, permittivity and Born charges with their ground state (10 atoms, 4×4×4 k-mesh, further k-points of its own for the field's response): 40 s on 4 vCPUs (Intel Xeon).", "pydefect, finite-size charge corrections, 15 runs: 2 s each on 4 vCPUs, summing to 30 s.", "Its runs, timed or not, include those on the perfect crystal, and the semilocal search for the defect's structures."]}}